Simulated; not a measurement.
{"formula": "AlVTe2O8", "space_group": "P2_1/c", "property": "relaxed structure and ground state", "method": {"name": "r²SCAN+rVV10", "program": "dft", "spin_orbit_shift_from": {"band gap": "r²SCAN+rVV10+SOC", "formation energy": "r²SCAN+rVV10+SOC"}, "in_general": "The crystal is relaxed with density functional theory in a plane-wave PAW code, using r²SCAN+rVV10, with spin. That is r²SCAN, a meta-GGA functional, with the nonlocal rVV10 term for dispersion forces. DFT starts from a learned potential's guess (PET-MAD or PET-OMat) where that lies near the starting structure, and from the starting structure too where the guess goes far. A few collinear magnetic orders are tried wherever a moment survives, and the relaxation keeps the starting symmetry unless such an order lowers it. All this is at 0 K, for perfectly ordered crystals, without zero-point energy, spin–orbit coupling or a Hubbard U."}, "structure": {"cell": {"a": 7.846, "b": 4.8, "c": 17.574, "beta": 113.23}, "sites": [["Al", "4e", 0.011, 0.2498, 0.1758], ["V", "4e", 0.2766, 0.2272, 0.4288], ["Te", "4e", 0.205, 0.6723, 0.0675], ["Te", "4e", 0.3339, 0.7373, 0.7796], ["O", "4e", 0.0332, 0.0798, 0.5796], ["O", "4e", 0.0989, 0.0449, 0.9008], ["O", "4e", 0.0991, 0.5689, 0.2501], ["O", "4e", 0.2226, 0.5675, 0.8624], ["O", "4e", 0.2342, 0.0769, 0.2148], ["O", "4e", 0.3335, 0.1094, 0.5336], ["O", "4e", 0.3738, 0.6116, 0.1795], ["O", "4e", 0.4522, 0.1234, 0.9196]], "relaxed_in": "r²SCAN+rVV10", "starting_structure": "a measured one from the Crystallography Open Database", "before_relaxation": {"space_group": "P2_1/c", "cell": {"a": 7.935, "b": 4.841, "c": 17.697, "beta": 112.86}, "sites": [["Al", "4e", 0.0121, 0.2488, 0.1756], ["V", "4e", 0.2713, 0.2241, 0.4285], ["Te", "4e", 0.2065, 0.6642, 0.0697], ["Te", "4e", 0.3295, 0.7344, 0.7791], ["O", "4e", 0.0339, 0.0806, 0.5798], ["O", "4e", 0.0967, 0.0465, 0.9007], ["O", "4e", 0.0995, 0.5707, 0.2507], ["O", "4e", 0.2224, 0.5689, 0.8616], ["O", "4e", 0.2324, 0.0759, 0.2144], ["O", "4e", 0.3317, 0.1088, 0.534], ["O", "4e", 0.3723, 0.6117, 0.1797], ["O", "4e", 0.4444, 0.1263, 0.9202]]}}, "values": {"volume_Å3_per_atom": 12.67, "density_g_per_cm3": 5.04, "formation_energy_eV_per_atom": -2.02, "cohesive_energy_eV_per_atom": 5.06, "band_gap_eV": 2.94, "least_direct_gap_eV": 2.95, "formation_energy_with_spin_orbit_eV_per_atom": -2.01, "band_gap_with_spin_orbit_eV": 2.93, "magnetic_order": "none"}, "measured": ["Measured at 298 K: a = 7.935 Å, b = 4.841 Å, c = 17.697 Å and β = 112.86° (Bae et al., Inorganic Chemistry, 2016; COD 4344686). The relaxed volume is 2.9% smaller. In the measured cell, the relaxed fractional coordinates put every atom within 0.07 Å of its measured place."], "notes_on_the_results": {"notes": ["Relaxed AlVTe₂O₈: space group P2_1/c, 48 atoms in the primitive cell, 12.67 Å³ per atom, 5.04 g/cm³", "Neighbours: Al has 6 O at 1.81 to 2.02 Å [AlO₆ octahedron, uneven bonds, angles 80 to 99°]. V has 4 O at 1.62 to 1.81 Å [VO₄ tetrahedron, uneven bonds]. Te1 has 3 O (1 at 1.89, 1 at 1.91 and 1 at 1.92 Å) [TeO₃ trigonal pyramid]. Te2 has 4 O at 1.87 to 2.13 Å. O1 and O5 have 1 Te at 1.87 to 1.89 Å and 1 Al at 1.81 to 1.95 Å (Te–O–Al 133 to 135°). O2 has 1 V at 1.69 Å and 1 Al at 1.91 Å (V–O–Al 141°). O3 has 1 Te at 1.94 Å and 2 Al at 1.95 and 2.02 Å. O4 has 1 V at 1.78 Å, 1 Al at 1.90 Å (V–O–Al 123°) and 1 Te at 2.13 Å. O6 has 1 V at 1.81 Å and 1 Te at 1.92 Å (V–O–Te 126°). O7 has 2 Te at 1.91 and 2.04 Å (124° apart). O8 has 1 V at 1.62 Å. The shortest Al–V distance is 3.23 Å and Al–Al 3.60 Å.", "The strongest bonds, judged by their lengths, form layers, and the shortest contact between those is Te–O at 2.70 Å.", "Formation energy: −2.020 eV per atom, from fcc Al (space group Fm-3m), bcc V (space group Im-3m), trigonal Te (space group P3_121) and O₂ molecules.", "Magnetism: no moments survive from a start with parallel spins.", "Band gap (r²SCAN+rVV10): 2.94 eV, indirect, from a point near k = (0, 0.29, 0) to the zone-boundary point k = (0.5, 0, −0.5). The least direct gap is 2.95 eV, at a point near k = (0.47, 0, −0.58). Here k is in the reciprocal axes of the conventional cell.", "Band gap in r²SCAN+rVV10, with spin–orbit coupling: 2.93 eV, against 2.94 eV without it. With it the least direct gap is 2.95 eV.", "In r²SCAN+rVV10 the coupling raises the formation energy by 0.010 eV per atom, to −2.010."]}, "run_times": {"this_calculation": ["The learned potential PET-OMat, first guess at the structure, which DFT may not use (48 atoms): 19 s on 4 vCPUs (AMD EPYC).", "r²SCAN+rVV10 single point, 2 runs (48 atoms): 13 s (12 k-points) and 16 s (16 k-points, spin-polarised) on 16 vCPUs (AMD EPYC).", "r²SCAN+rVV10 relaxation, 2 runs (48 atoms): 21 s (70 k-points, 2 steps) and 44 s (16 k-points, 10 steps) on 16 vCPUs.", "r²SCAN+rVV10 single point with band energies, 3 runs (48 atoms, 18 k-points): from 24 s (bands at 33 k-points) to 29 s (bands at 53 k-points) on 16 vCPUs, summing to 81 s.", "r²SCAN+rVV10+SOC single point with band energies (48 atoms, 12 k-points, bands at 17 k-points): 39 s on 16 vCPUs (Intel Xeon).", "Together these used 58 vCPU-minutes."]}}